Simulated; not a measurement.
{"formula": "Zr3TiSb2", "space_group": "Immm", "property": "a calculation that gave no result", "of": {"calculation": "magnetocrystalline anisotropy", "settings": {"functional": "r2SCAN", "self-consistent": false}}, "method": {"name": "magnetocrystalline anisotropy, for the crystal as relaxed in r²SCAN", "program": "dft"}, "caution": "The crystal's structure or ground state is in some doubt; see the notes after the results.", "structure": {"cell": {"a": 3.953, "b": 4.213, "c": 15.644}, "sites": [["Zr", "2a", 0, 0, 0], ["Zr", "4j", 0.5, 0, 0.176], ["Ti", "2c", 0.5, 0.5, 0], ["Sb", "4j", 0.5, 0, 0.3645]], "relaxed_in": "r²SCAN", "starting_structure": "a calculated one from the Alexandria database"}, "ground_state": {"method": "r²SCAN", "program": "dft", "energy_above_hull_meV_per_atom": 0, "magnetic_order": "antiferromagnetic"}, "notes_on_the_results": {"notes": ["The anisotropy is not settled, since the spins' response to spin–orbit coupling could not be solved.", "The remaining notes are on the crystal's structure and ground state.", "Only some starts reach its moments, and DFT often gives such a metal moments that the real one lacks, so this one's may not be real."]}, "run_times": {"this_calculation": ["r²SCAN single point with force-theorem magnetic anisotropy, stopped by an error (12 atoms, 200 k-points, spin-polarised): 58 s on 16 vCPUs (AMD EPYC)."]}}